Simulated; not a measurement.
{"formula": "HfTiNb2", "space_group": "F-43m", "property": "Bader charges", "method": {"name": "r²SCAN, with Bader's analysis of the density", "program": "our DFT code", "known_error": "In our tests on over 100 crystals, our DFT code's and VASP's mean charges of an element differed by 0.01 e in the median, and by about 0.3 e at most, in perchlorates, where our DFT code's match a calculation with all the electrons."}, "notes": ["Sites are numbered by element in the order of the structure's list, and are given only where an element's atoms differ by 0.05 e or more.", "A Bader charge is not an oxidation state: in a salt it's usually smaller, and in an alloy it also counts how the atoms share the space.", "Our own script averages the atoms' charges, and gives any maximum of the density on a bond between two like atoms of a non-metal or metalloid to those atoms.", "Electrons between the atoms, as in an electride, count as an atom's unless the density has a maximum there.", "The values leave out spin–orbit coupling.", "The remaining notes are on the crystal's structure and ground state.", "r²SCAN can give a metal moments that are too large, or that the real one lacks, and can choose the wrong order."], "structure": {"cell": {"a": 6.719}, "sites": [["Hf", "4a", 0, 0, 0], ["Ti", "4c", 0.25, 0.25, 0.25], ["Nb", "4b", 0.5, 0.5, 0.5], ["Nb", "4d", 0.75, 0.75, 0.75]], "relaxed_in": "r²SCAN", "starting_structure": "a calculated one from the Open Quantum Materials Database"}, "values": {"mean_charges_e": {"Hf": 0.44, "Ti": 0.75, "Nb": -0.59}, "charges_of_unlike_sites_e": {"Nb1": -0.47, "Nb2": -0.71}, "mean_basin_volumes_Å3": {"Hf": 18.6, "Ti": 13.3, "Nb": 22.0}}, "ground_state": {"method": "r²SCAN", "program": "our DFT code", "energy_above_hull_meV_per_atom": 79, "magnetic_order": "ferromagnetic"}, "run_times": {"this_property": ["Our DFT code, r²SCAN single point with Bader charges (4 atoms, 3,456 k-points, spin-polarised): 1.9 min on 4 vCPUs (Intel Xeon)."]}}